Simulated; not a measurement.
{"formula": "CaCrP4O12", "space_group": "C2/c", "property": "Bader charges", "method": {"name": "r²SCAN+U (U = 1 eV on Cr), with Bader's analysis of the density", "program": "our DFT code", "known_error": "In our tests on over 100 crystals, our DFT code's and VASP's mean charges of an element differed by 0.01 e in the median, and by about 0.3 e at most, in perchlorates, where our DFT code's match a calculation with all the electrons."}, "notes": ["Sites are numbered by element in the order of the structure's list, and are given only where an element's atoms differ by 0.05 e or more.", "A Bader charge is not an oxidation state: in a salt it's usually smaller, and in an alloy it also counts how the atoms share the space.", "Our own script averages the atoms' charges, and gives any maximum of the density on a bond between two like atoms of a non-metal or metalloid to those atoms.", "The remaining notes are on the crystal's structure and ground state.", "In our tests on oxides, the gap in r²SCAN with a U missed measured ones by 0.5 eV on average, and was about as often too wide as too narrow.", "r²SCAN+U can choose the wrong magnetic order, or give one to a crystal that really has none."], "caution": "The crystal's structure or ground state is in some doubt; see the notes after the results.", "values": {"mean_charges_e": {"Ca": 1.68, "Cr": 1.59, "P": 3.89, "O": -1.57}, "charges_of_unlike_sites_e": {"O1": -1.54, "O2": -1.55, "O3": -1.6, "O4": -1.61, "O5": -1.57, "O6": -1.54}, "mean_basin_volumes_Å3": {"Ca": 11.9, "Cr": 10.3, "P": 2.9, "O": 16.6}}, "structure": {"cell": {"a": 12.284, "b": 8.785, "c": 10.228, "beta": 120.21}, "sites": [["Ca", "4e", 0, 0.5432, 0.25], ["Cr", "4c", 0.25, 0.25, 0], ["P", "8f", 0.0037, 0.2233, 0.4735], ["P", "8f", 0.1897, 0.0074, 0.7057], ["O", "8f", 0.0391, 0.3594, 0.4198], ["O", "8f", 0.0592, 0.2462, 0.9333], ["O", "8f", 0.082, 0.116, 0.1684], ["O", "8f", 0.1266, 0.1218, 0.5654], ["O", "8f", 0.2053, 0.4315, 0.8027], ["O", "8f", 0.2171, 0.0849, 0.8473]], "relaxed_in": "r²SCAN+U (U = 1 eV on Cr)", "starting_structure": "a calculated one from the Materials Project"}, "ground_state": {"method": "r²SCAN+U", "program": "our DFT code", "energy_above_hull_meV_per_atom": 35, "magnetic_order": "ferromagnetic", "kind_of_order_is_decided_in_this_method": false}, "notes_on_the_results": {"notes": ["The basins leave out 2% of the cell, where the density is under 0.001 electrons per bohr³.", "The remaining notes are on the crystal's structure and ground state.", "The magnetic order is undecided, since the lowest states are too close to rank with confidence."]}, "run_times": {"this_property": ["Our DFT code, r²SCAN+U single point with Bader charges (36 atoms, 96 k-points, spin-polarised): 77 s on 16 vCPUs (AMD EPYC)."]}}